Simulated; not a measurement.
{"formula": "Tl4VCl6", "space_group": "P4/mnc", "property": "magnetic ground state among collinear orders", "method": {"name": "r²SCAN+U+rVV10 (U = 1 eV on V)", "program": "dft", "known_error": "On oxides and halides with a U in our tests, it told rightly whether a magnet has a net moment or is an antiferromagnet in 158 of 184, missed measured ordered moments by 0.3 μB on average, and gave an order to 10 of 11 that really have none. Its competing phases and elements may have used any of our builds. Put on one zero, their energies agreed within 0.13 meV per atom in nine of ten, but about one magnetic run in fifty ended in another state."}, "notes": ["The moments are spins alone, and a site's is that within a sphere whose radius is about 0.4 of its atom's shortest bond.", "The values with spin–orbit coupling rest on a further run, with no atom moved and the spins started along c. All the others leave it out.", "In our tests on five chlorides and bromides, the gap in r²SCAN with a U was up to 1.5 eV too narrow.", "With spin–orbit coupling a gap in r²SCAN+U+rVV10 is usually too narrow, so it needn't be nearer the real one than the gap without."], "caution": "Some of these results are doubtful; see the notes after them.", "structure": {"cell": {"a": 8.217, "c": 8.977}, "sites": [["Tl", "8g", 0.1487, 0.6487, 0.25], ["V", "2a", 0, 0, 0], ["Cl", "4e", 0, 0, 0.2779], ["Cl", "8h", 0.1304, 0.2806, 0]], "relaxed_in": "r²SCAN+U+rVV10 (U = 1 eV on V)", "starting_structure": "a calculated one from the Alexandria database"}, "values": {"magnetic_order": "antiferromagnetic", "kind_of_order_is_decided_in_this_method": true, "net_moment_μB_per_formula_unit": 0.0, "site_moments_μB": {"V": [2.49, -2.49]}, "with_spin_orbit": {"sizes_of_spin_moments_μB": {"V": 2.48}}, "without_it_on_the_same_k_points": {"sizes_of_spin_moments_μB": {"V": 2.49}}, "list_of_orders": [{"order": "the ground state's order (spins opposed in all of the V–V pairs at 7.34 Å)", "energy_meV_per_magnetic_atom": -0.6}, {"order": "spins opposed in half of the V–V pairs at 7.34 Å", "energy_meV_per_magnetic_atom": -0.4}, {"order": "parallel spins", "energy_meV_per_magnetic_atom": 0}, {"order": "no moments", "energy_meV_per_magnetic_atom": 3221}]}, "ground_state": {"method": "r²SCAN+U+rVV10", "program": "dft", "energy_above_hull_meV_per_atom": 6}, "notes_on_the_results": {"notes": ["By their coarse meshes of k-points, the list's energies can be several meV off.", "Spins are opposed in all of the V–V pairs at 7.34 Å and in none at 8.22 Å. The spins form alternating (001) layers, 4.5 Å apart. With its spins parallel, the net moment is 3.00 μB per formula unit, which counts the spin outside the spheres too. The spins lie 7.3 Å or more apart and hardly couple, so they would be paramagnetic at all but the lowest temperatures.", "This is the lowest state found from four collinear starts. The list's distances and energies, per V, are from rougher runs with fewer k-points, on the structure relaxed from parallel spins. With the full k-points, and relaxed only where that promised a gain, this state lies 0.6 meV per V below parallel spins. Relaxing this order promised next to no gain, so its structure is the one to which the parallel start relaxed. In the list, the state at +3221 is a metal."]}}